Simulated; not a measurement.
{"subject": "Diffusion of one Co adatom on monolayer h-BN under 3% of biaxial tension", "series": ["Adatoms on monolayer h-BN under 3% of biaxial tension, in which the adatom changes", "Co adatoms on monolayer h-BN, under strain, in which the biaxial strain changes"], "substrate": "The cell has B₂₅N₂₅ and one adatom, in 12.87 × 12.87 Å at 60°, and is 15.5 Å high. The sheet is free-standing, with no atom held, and its unstrained r²SCAN+rVV10 lattice constant is 2.499 Å. The clean slab was relaxed in each semilocal method, also from one random shake, which found nothing lower by over 0.02 eV.", "method": {"r²SCAN+rVV10": "Plane-wave PAW in the DFT code, with a cutoff of 510 eV (the middle of a smooth one), 2 × 2 k-points centred on Γ, Gaussian smearing of 0.01 eV extrapolated to zero, and a dipole correction. Spin is collinear, with a free moment. Each site and saddle is converged to 0.03 eV/Å on DFT's own forces, and each saddle's DFT curvature along its path is negative or nearly zero, unless a doubt says otherwise. Forces had an SCF tolerance of 1e-6 eV an atom, which is looser than the default. Each energy had the default, and the program's search for lower electronic states.", "rev-vdW-DF2": "Converged in the same way at its own lattice constant (+0.4%), with a cutoff of 510 eV. Its points began at r²SCAN+rVV10's, and it had no search of its own for other sites or paths.", "PBEsol": "Converged in the same way at its own lattice constant (+0.2%), with a cutoff of 510 eV. Its points began at r²SCAN+rVV10's, and it had no search of its own for other sites or paths.", "HSE06+D3(BJ)": "Single points on r²SCAN+rVV10's structures, at 510 eV, with the search for lower electronic states. D3 has its published weights, under which its coefficients can jump along a path, so the barriers are HSE06's without it. Only each route's highest saddle was repeated.", "search": "The learned potential PET-OMat-S v1.0.0, corrected to this case's 22 r²SCAN+rVV10 points, proposed the structures. From 6 unlike places it found 1 site and traced 1 path between sites. Exchange with the surface's atoms isn't covered. Every energy here is DFT's, but which sites a saddle joins, and the stability of each point in other directions, rest on that corrected potential.", "left_out": "The energies have no zero-point or thermal part, and no spin–orbit coupling. The cell is neutral, and the surface has no defects but those named."}, "known_errors": ["Against 87 measured barriers on flat faces, mostly of metals, r²SCAN+rVV10's median error is 26% (0.08 eV), more often too high than too low, which misses our mark of 20%. Between cases that share an adatom or a substrate and differ by over 0.1 eV, it has the right order in 169 of 186 pairs, with a mean error of 47% of the mean difference. The measurements have errors too, and those of different laboratories sometimes differ severalfold. Only 9 of them aren't on metals (Ge(001), Si(001), TiO2(110), graphene), and there the median error is 31% (0.09 eV), or 26% in PBEsol.", "Against 26 measured adsorption energies of metal atoms, nearly all on metals, r²SCAN+rVV10's median error is 26% (0.53 eV; always guessing the measured median gives 15%), and it binds too strongly in 21. That misses our mark of 10%.", "A harder search from other starts, begun on another potential, was made for 10 random cases of this sort. It changed 1 of 8 barriers by over 0.03 eV (+0.03 eV), and 1 more had a value in only one of the searches. Rearranged structures are only met by chance, and it met one over 0.1 eV below the usual search's lowest in none of those cases. In one its lowest site was 0.4 eV (15%) higher.", "In 5 random cases on sheets, a wider cell changed barriers by a mean of 0.01 eV (2% of their mean size) and at most 0.02 eV, and adsorption energies by a mean of 0.03 eV (1% of their mean size) and at most 0.08 eV. In 1 case the larger cell gave no barrier."], "meanings": "An adsorption energy is from the clean slab and the free atom, and is negative where the atom binds. A barrier for hopping is the highest saddle on the lowest route that was found from the adatom's lowest site to a copy of it, less that site's energy. A structure counts as rearranged, and not as a site, if an atom of the slab has left its place, or if the adatom lies over 2 Å below where it would touch the slab from above (by covalent radii).", "energies_eV": {"barrier for hopping, in the easiest direction": {"r²SCAN+rVV10": 0.152, "HSE06": 0.026}, "adsorption energy": {"r²SCAN+rVV10": -0.867, "HSE06+D3(BJ)": -0.263}}, "agreement_between_methods": ["The barrier for hopping spans 0.271 eV among these 4 methods, or 178% of their mean size.", "The adsorption energy spans 0.790 eV among these 4 methods, or 110% of their mean size.", "They agree on the sign of each energy that more than one of them gives."], "rates_per_second": {"about": "At 25, 100, 250 and 400 °C, for crossing one copy of that saddle from the site that its barrier counts from, by transition-state theory with no tunnelling or recrossing. Every method takes r²SCAN+rVV10's prefactors, which treat the adatom alone, on a held slab, as a quantum harmonic oscillator. The prefactors haven't been checked against measurements, and an error of 0.1 eV in a barrier changes a rate 49-fold at 25 °C and 5.6-fold at 400 °C.", "hopping, in the easiest direction": {"prefactor": "3.4e12, 3.4e12, 3.4e12, 3.4e12 (from vibrations of 2.2, 2.2 and 4.5 THz at the site, and 1.4 and 4.7 THz across the saddle)", "note": "The barrier is under 3 kT from 25 °C in HSE06, and from 250 °C in rev-vdW-DF2, and from 400 °C in r²SCAN+rVV10. The motion is then no longer by separate hops, and the rate is only a scale.", "r²SCAN+rVV10": "9.2e9, 3.0e10, 1.2e11, 2.5e11", "rev-vdW-DF2": "1.9e10, 5.5e10, 1.8e11, 3.4e11", "PBEsol": "3.3e7, 3.3e8, 4.7e9, 2.0e10", "HSE06": "1.2e12, 1.5e12, 1.9e12, 2.2e12", "fastest_over_slowest": "3.8e4, 4.6e3, 4.1e2, 1.1e2"}}, "routes_in_r²SCAN+rVV10": {"barrier for hopping, in the easiest direction": "Routes of this height span the whole plane. On the corrected potential one of them has 1 move, of 2.6 Å, and advances by (-2.6, 0.0) Å."}, "sites_and_saddles_in_r²SCAN+rVV10": {"lowest site": {"place": "a hexagon's centre", "nearest_neighbours_A": "3 B at 2.32, 3 N at 2.33", "height_over_the_clean_slab's_outermost_atom_A": 1.77, "most_displaced_atom_of_the_slab": "N, by 0.03 Å", "adatom's_Bader_charge_e": 0.14, "adatom's_Hirshfeld_moment_muB": 2.78, "cell's_moment_muB": 3.0, "highest_filled_and_lowest_empty_level_at_the_sampled_k_points_from_the_vacuum_eV": {"r²SCAN+rVV10": [-4.07, -2.25], "HSE06+D3(BJ)": [-3.99, -2.02]}, "atoms_around_the_adatom_A": "Co 0.00 0.00 0.00; B -1.30 0.75 -1.76; B 1.30 0.75 -1.76; B 0.00 -1.50 -1.77; N 0.00 1.49 -1.79; N -1.29 -0.74 -1.79; N 1.29 -0.74 -1.79; B 0.00 2.99 -1.77; B 2.59 -1.49 -1.77; B -2.59 -1.49 -1.77; N 2.58 1.49 -1.78; N 0.00 -2.98 -1.78; N -2.59 1.49 -1.78"}, "saddle of the hop": {"energy_over_the_lowest_site_eV": 0.152, "place": "0.2 Å from a bond's middle", "nearest_neighbours_A": "1 B at 2.11, 1 N at 2.28", "height_over_the_clean_slab's_outermost_atom_A": 2.08, "most_displaced_atom_of_the_slab": "B, by 0.05 Å", "adatom's_Bader_charge_e": 0.12, "adatom's_Hirshfeld_moment_muB": 2.82, "cell's_moment_muB": 3.0, "highest_filled_and_lowest_empty_level_at_the_sampled_k_points_from_the_vacuum_eV": {"r²SCAN+rVV10": [-4.4, -2.73], "HSE06+D3(BJ)": [-4.32, -2.43]}, "adatom's_rough_share_of_the_motion_along_the_path": 0.97, "atoms_around_the_adatom_A": "Co 0.00 0.00 0.00; B 0.00 0.57 -2.03; N 0.00 -0.94 -2.08; N -1.30 1.31 -2.08; N 1.30 1.31 -2.08; B -1.29 -1.68 -2.08; B 1.30 -1.68 -2.08; B -2.58 0.56 -2.08; B 2.59 0.56 -2.08; N -2.57 -0.93 -2.09; N 2.58 -0.93 -2.09; B -1.29 2.79 -2.08; B 1.29 2.79 -2.08; N -1.29 -3.16 -2.08; N 1.29 -3.16 -2.08; N 0.00 3.53 -2.08"}}, "clean_surface": {"band_edges_on_a_Γ_centred_3x3_mesh_from_the_vacuum_eV": {"r²SCAN+rVV10": [-6.15, -1.03], "HSE06+D3(BJ)": [-6.68, -0.94]}, "the_same_at_the_k_points_of_the_adatom's_runs,_which_can_miss_the_edges": {"r²SCAN+rVV10": [-6.32, -0.93], "HSE06+D3(BJ)": [-6.86, -0.94]}}, "free_atom": {"moment_muB": {"r²SCAN+rVV10": 3.0, "rev-vdW-DF2": 3.0, "PBEsol": 3.0, "HSE06+D3(BJ)": 3.0}}, "run_times": ["r²SCAN+rVV10 scan of a sheet's lattice constant in the DFT code (2 atoms): 7 s on 8 vCPUs (AMD EPYC).", "r²SCAN+rVV10 relaxation of a clean slab (50 atoms): 43 s on 16 vCPUs (AMD EPYC).", "search for sites and paths on the learned potential PET-OMat-S v1.0.0 (51 atoms): 57 s on 8 vCPUs (AMD EPYC).", "r²SCAN+rVV10 single points that steer the search in the DFT code, 5 runs (51 atoms): 10 to 22 s each on one H100.", "search for sites and paths on the learned potential PET-OMat-S v1.0.0, corrected to the DFT points so far, 4 runs (51 atoms): 82 to 161 s each on 8 vCPUs (AMD EPYC, Intel Xeon).", "r²SCAN+rVV10 points that settle a minimum, and its search for lower states, in the DFT code (51 atoms): 33 s on one H100.", "r²SCAN+rVV10 points that settle a saddle, and its search for lower states, in the DFT code, 2 runs (51 atoms): 62 to 68 s each on one H100.", "r²SCAN+rVV10 single point of a clean slab, with the search for lower states, in the DFT code (50 atoms): 9 s on one H100.", "r²SCAN+rVV10 states of a free atom in the DFT code (1 atoms): 152 s on 8 vCPUs (AMD EPYC).", "r²SCAN+rVV10 single point of a clean slab, for its band edges, in the DFT code (50 atoms): 9 s on 32 vCPUs (Intel Xeon).", "r²SCAN+rVV10 single points for the adatom's vibrations in the DFT code, 2 runs (51 atoms): 20 to 33 s each on one H100.", "rev-vdW-DF2 scan of a sheet's lattice constant in the DFT code (2 atoms): 8 s on 8 vCPUs (AMD EPYC).", "rev-vdW-DF2 relaxation of a clean slab, 2 runs (50 atoms): 9 to 13 s each on one H100.", "rev-vdW-DF2 single point of a clean slab, with the search for lower states, in the DFT code (50 atoms): 10 s on one H100.", "rev-vdW-DF2 states of a free atom in the DFT code (1 atoms): 67 s on 8 vCPUs (AMD EPYC).", "rev-vdW-DF2 points that settle a minimum, and its search for lower states, in the DFT code (51 atoms): 27 s on one H100.", "rev-vdW-DF2 points that settle a saddle, and its search for lower states, in the DFT code (51 atoms): 34 s on one H100.", "PBEsol scan of a sheet's lattice constant in the DFT code (2 atoms): 7 s on 8 vCPUs (AMD EPYC).", "PBEsol relaxation of a clean slab, 2 runs (50 atoms): 8 to 12 s each on one H100.", "PBEsol single point of a clean slab, with the search for lower states, in the DFT code (50 atoms): 9 s on one H100.", "PBEsol states of a free atom in the DFT code (1 atoms): 52 s on 8 vCPUs (AMD EPYC).", "PBEsol points that settle a minimum, and its search for lower states, in the DFT code (51 atoms): 29 s on one H100.", "PBEsol points that settle a saddle, and its search for lower states, in the DFT code (51 atoms): 55 s on one H100.", "HSE06+D3(BJ) single point of a clean slab, with the search for lower states, in the DFT code (50 atoms): 18 s on one H100.", "HSE06+D3(BJ) states of a free atom in the DFT code (1 atoms): 136 s on 8 vCPUs (AMD EPYC).", "HSE06+D3(BJ) single point of a clean slab, for its band edges, in the DFT code (50 atoms): 9 s on one H100.", "HSE06+D3(BJ) single points, with the search for lower states, in the DFT code (51 atoms): 42 s on one H100."]}